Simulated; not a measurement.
{"formula": "PdCu3Au7", "space_group": "P3m1", "property": "orbital make-up of the electronic states", "method": {"name": "r²SCAN, with Löwdin's projections of the states", "program": "our DFT code", "known_error": "In our tests on 61 crystals, our DFT code and VASP agreed within 0.05 eV on a centre and 1 point on a share nine times in ten, but another choice of orbitals often changes a share by 10 to 60% of itself, and typically moves a centre by 0.1 eV, or by 0.3 for an early metal's d and 0.7 for a metal's p."}, "notes": ["Our DFT code projects the states on free atoms' orbitals, made orthogonal by Löwdin's method, and our own script averages over energy, so counts and shares are approximate.", "A shell's centre is the mean energy of the middle 80% of its filled states, over all its element's atoms, and its marks are the means around their 10% and 90% points. Its count includes its share of the bonds, so a formally empty shell has one too.", "Energies are from the Fermi level, and states are counted down to −12 eV. A shell may have gaps between its marks, so its centre is a mean and needn't be a level. Weight in a distant band can pull a mark far out, and the centre too.", "Densities of states are of both spins, and are converged to about 5%, except beside narrow peaks and in dips. Those at the Fermi level are averaged over about 0.1 eV, so beside a steep edge they take in its tail.", "These states are calculated without spin–orbit coupling, which would split Au 5d."], "caution": "Some of these results are doubtful; see the notes after them.", "structure": {"cell": {"a": 5.661, "c": 6.599}, "sites": [["Pd", "1a", 0, 0, 0], ["Cu", "3d", 0.156, 0.844, 0.3172], ["Au", "1b", "1/3", "2/3", 0.6156], ["Au", "3d", 0.5012, 0.4988, 0.0152], ["Au", "3d", 0.8317, 0.1683, 0.6356]], "relaxed_in": "r²SCAN", "starting_structure": "a calculated one from the Alexandria database"}, "values": {"filled_shells": {"Pd 4d": {"electrons_per_atom": 9.5, "centre_eV": -2.47, "lower_mark_eV": -5.1, "upper_mark_eV": -1.0}, "Cu 3d": {"electrons_per_atom": 9.8, "centre_eV": -2.26, "lower_mark_eV": -4.1, "upper_mark_eV": -1.4}, "Au 5d": {"electrons_per_atom": 9.8, "centre_eV": -4.4, "lower_mark_eV": -6.3, "upper_mark_eV": -2.2}}, "states_at_the_fermi_level_per_eV_per_atom": 0.31, "mean_states_per_eV_per_atom_in_ranges_from_the_fermi_level": {"−1.5 to 0 eV": 0.7, "−0.3 to 0 eV": 0.31, "0 to 0.3 eV": 0.3, "0 to 1.5 eV": 0.27}, "shares_at_the_fermi_level_percent": {"Au 5d": 21, "Cu 3d": 11, "Pd 4d": 8, "the rest": 61}, "states_at_the_fermi_level_per_eV_per_atom_of_its_element": {"Pd 4d": 0.27, "Cu 3d": 0.12, "Au 5d": 0.1}}, "ground_state": {"method": "r²SCAN", "program": "our DFT code", "energy_above_hull_meV_per_atom": 78, "magnetic_order": "none"}, "notes_on_the_results": {"notes": ["Within 1.5 eV of the Fermi level the density of states, per eV and atom and averaged over about 0.1 eV, is highest (2.15) at the lower end of that range. Within 1.5 eV of the Fermi level it is lowest (0.20) at +0.60 eV.", "The rest of the states lies in shells that aren't named, such as most elements' outer s, or in no orbital, as between the atoms. At the Fermi level it is so large that the named shells are a poor description. Most metals' empty p shells aren't projected on, so their neighbours' counts and shares take in part of that weight."]}, "run_times": {"this_property": ["Our DFT code, r²SCAN single point with density of states (11 atoms, 294 k-points, 1,960-point k-mesh for the density of states): 75 s on 16 vCPUs (Intel Xeon)."]}}